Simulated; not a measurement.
{"formula": "Au5Ge2Sb2", "space_group": "C2/m", "property": "relaxed structure and formation energy", "method": {"name": "r²SCAN", "program": "dft", "known_error": "On compounds other than oxides and halides in our tests, it missed measured formation enthalpies by 0.06 eV per atom and volumes by 1.6% on average. Its competing phases and elements may have used any of our builds. Put on one zero, their energies agreed within 0.13 meV per atom in nine of ten, but about one magnetic run in fifty ended in another state."}, "notes": ["The values with spin–orbit coupling rest on a further run, with no atom moved. All the others leave it out.", "The hull is built from a list of measured and predicted phases of these elements, in the same method. Most of those were relaxed by a learned potential and then loosely by DFT, which in a few left the potential's cell as it was.", "In our tests the cohesive energies of 22 transition metals missed by 0.4 eV per atom on average, and a compound carries its elements' errors in proportion.", "The states at the Fermi level are averaged over about 0.1 eV.", "A label such as Au1 counts that element's sites, in the structure's order.", "The formation energy is relative to fcc Au, diamond Ge and rhombohedral Sb.", "Our list of phases has no other structure of this formula, so none was compared."], "structure": {"cell": {"a": 12.621, "b": 4.194, "c": 8.942, "beta": 120.76}, "sites": [["Au", "2a", 0, 0, 0], ["Au", "4i", 0.0849, 0, 0.7638], ["Au", "4i", 0.3799, 0, 0.6506], ["Ge", "4i", 0.1365, 0, 0.5246], ["Sb", "4i", 0.3429, 0, 0.9393]], "relaxed_in": "r²SCAN", "before_relaxation": {"source": "a calculated one from the Alexandria database", "space_group": "C2/m", "cell": {"a": 12.65, "b": 4.308, "c": 8.92, "beta": 120.72}, "sites": [["Au", "2a", 0, 0, 0], ["Au", "4i", 0.0884, 0, 0.7616], ["Au", "4i", 0.3899, 0, 0.6646], ["Ge", "4i", 0.1435, 0, 0.5209], ["Sb", "4i", 0.3473, 0, 0.9597]]}}, "values": {"formation_energy_eV_per_atom": 0.098, "energy_above_hull_meV_per_atom": 129, "cohesive_energy_eV_per_atom": 3.23, "band_gap_eV": 0.0, "states_at_fermi_level_per_eV_per_atom": 0.42, "unenhanced_sommerfeld_coefficient_mJ_per_K2_per_mol_of_atoms": 0.98, "density_g_per_cm3": 11.21, "volume_Å3_per_atom": 22.6, "magnetic_order": "none", "formation_energy_with_spin_orbit_eV_per_atom": 0.095, "band_gap_with_spin_orbit_eV": 0.0, "states_at_fermi_level_with_spin_orbit_per_eV_per_atom": 0.43, "dimensions_of_bonding": 3, "is_polar": false, "nearest_neighbours_Å": {"Au–Ge": 2.53, "Au–Sb": 2.74}, "neighbours": {"Au1": "4 Sb at 2.74 Å and 6 Au (2 at 2.82 and 4 at 3.41 Å)", "Au2": "2 Ge at 2.53 and 2.66 Å, 3 Sb (1 at 2.80 and 2 at 3.13 Å) and 3 Au (1 at 2.82 and 2 at 3.07 Å)", "Au3": "3 Ge (2 at 2.56 and 1 at 2.68 Å), 1 Sb at 2.85 Å and 4 Au (2 at 3.07 and 2 at 3.41 Å)", "Ge": "5 Au at 2.53 to 2.68 Å and 1 Sb at 3.26 Å", "Sb": "6 Au at 2.74 to 3.13 Å and 1 Ge at 3.26 Å"}, "shortest_distances_of_other_pairs_Å": {"Ge–Ge": 3.24, "Sb–Sb": 3.54}, "lowest_mixture_of_other_formulas": [{"formula": "AuGeSb", "space_group": "C2", "share_of_atoms": 0.667, "formation_energy_eV_per_atom": -0.046, "structure_is_by_analogy": true}, {"formula": "Au", "share_of_atoms": 0.333}], "energy_above_that_mixture_meV_per_atom": 129}, "notes_on_the_results": {"notes": ["DFT reaches this structure both by itself and after a learned potential has taken the relaxation's first steps. No distortion of lower symmetry was looked for, except any that an order of spins or orbitals brings, so the crystal may be unstable against one.", "No lower state came from starting with parallel or opposed spins."]}, "run_times": {"relaxation_and_ground_state": ["The learned potential PET-MAD, first guess at the structure, which DFT may not use (9 atoms): 13 s on 4 vCPUs (AMD EPYC).", "r²SCAN single point, 4 runs (9 atoms): from 21 s to 30 s (both of those: 48 k-points, spin-polarised) on 4 vCPUs (Intel Xeon), summing to 95 s.", "r²SCAN single point, 9 runs: from 10 s (9 atoms, 180 k-points, spin-polarised, light settings) to 50 s (18 atoms, 96 k-points, spin-polarised, light settings) on 16 vCPUs, summing to 3.5 min.", "r²SCAN relaxation, 2 runs (9 atoms): 8 s (81 k-points, 5 steps) and 9 s (200 k-points, 7 steps) on 16 vCPUs.", "r²SCAN single point with band energies (9 atoms, 240 k-points, bands at 315 k-points): 31 s on 16 vCPUs (Intel Xeon).", "r²SCAN single point with density of states (9 atoms, 108 k-points, 864-point k-mesh for the density of states): 10 s on 16 vCPUs (AMD EPYC).", "r²SCAN+SOC single point with density of states (9 atoms, 108 k-points, 864-point k-mesh for the density of states): 61 s on 16 vCPUs (Intel Xeon).", "Together these used 95 vCPU-minutes."]}}